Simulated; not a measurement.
{"defect": "interstitial O", "place": "3.3 Å into the GaN from interface 1, the Ga face, (0001), of GaN under HfO₂", "stack": "HfO₂ on GaN(0001)", "series": ["interstitial O in a stack of HfO₂ on GaN(0001), by its depth at interface 1, the Ga face, (0001), of GaN under HfO₂"], "model": "The clean cell has 263 atoms and is 11.5 × 11.5 Å in the plane. It repeats 13 Å of GaN and 10 Å of amorphous HfO₂, with no vacuum. The cell is a periodic stack of 13 Å of GaN(0001), at its own r²SCAN lattice in the plane, and 10 Å of amorphous HfO₂, of about 9.7 g/cm³. The channel's two faces have 14 Ga–O, 12 N–Hf, 3 N–H and 1 Ga–H bonds. The film has just enough oxygen to close every shell. The learned potentials NEP89 and PET-MAD melted the film and cooled it over about 110 ps, with restraints that kept the faces' chosen bonds, the layers and a small dipole, and kept it from crystallising. It was chosen from several such quenches for a clean gap and a weak field in the channel, in r²SCAN. r²SCAN made and undid 12 defects in it, to let it settle, and relaxed its atoms and its period. A real interface has many local structures, and this is only one model.", "method": "Plane-wave PAW DFT in our DFT code, with waves that fade out about a cutoff of 510 eV and end at 561, the one k-point (¼, ¼, ¼) and 0.01 eV of Gaussian smearing. The meta-GGA r²SCAN and the screened hybrid HSE06 each relaxed all the atoms, at a fixed lattice. The learned potential PET-MAD, which knows no charge, relaxed 80 starts near this site and proposed 32 forms. Rough neutral single points, and then the relaxed states' orbitals, suggested which charges could be stable with the Fermi level between about -0.2 and 3.5 eV on HSE06's scale below. No charge past ±4 was tried, nor past ±2 in a cell that differs from the clean one only by an O atom or an added H. r²SCAN relaxed the likeliest forms, and some that were built by rule, with the charge +2, +1 or 0. In each charge that it held, it also relaxed any new form among the lowest two that another learned potential found from those forms and 32 or more distortions. That search had two rounds, whose starts and forms are counted together, repeats included. The second had more and other distortions, and handed up to twice as many forms to r²SCAN. HSE06 relaxed the lowest of them and further starts, with the charge +2, +1 or 0. Each charge's lowest state was then solved again, in every functional, with a free spin and a search for lower electronic states. A charge counts only if it stays at the defect. Its periodic images are removed by this study's own solution of Komsa and Pasquarello's model, with a Gaussian charge and a fitted dipole between layers of calculated permittivity, lined up at the far atoms. As a check, HSE06 relaxed each state again in a cell of twice the area, without that search. A layer's band edges are calculated apart, in the same functional on a k-mesh, and lined up by the potential at its inner atoms. They are the bulk material's, and lack a thin layer's confinement, though a monolayer's are those of the lone sheet. A crystal's have r²SCAN's shift from spin–orbit coupling, which nothing else has, and a glass's lie in the tails of its bands. No energy has vibrations or temperature.", "known_errors": "Against 10 measured levels of dangling bonds at Si and SiC under SiO₂, HSE06 was 0.58 eV off on average (28% of the gap). That failed our check, as it did no better between like cases than predicting no change. On Si its +1/0 levels were on average 0.31 eV too low (28%), and its 0/−1 levels 0.13 eV too high (12%). On SiC those of a C adatom over a second-layer C, which may not be the measured centre, were 2.01 eV too high (62%). On the hollow site, which was tried afterwards, its +1/0 level was 0.43 eV too low (13%), and its 0/−1 level 0.92 eV too high (28%). Against 46 measured levels of main-group defects in bulk crystals, placed in the middle of such stacks' channels, HSE06 gave a value for 43, and was 0.13 eV off on average (7% of the gap). That missed our marks, but beat predicting no change between like cases. Against 24 measured levels of transition metals placed likewise, HSE06 was 0.18 eV off on average (13% of the gap). That passed our check. Against 9 measured levels in insulators, which are less surely assigned, HSE06 gave a value for 7, and was 0.54 eV off on average (8% of the insulator's calculated gap), mostly too low. That missed our marks, but beat predicting no change between like cases. Against 36 measured valence offsets at insulators, HSE06 was 0.73 eV off on average (36% of their size), mostly too low. That missed our marks, but beat predicting no change between like cases. HSE06's isotropic hyperfine couplings were a median of 22% from 9 measured ones. That missed our marks, but beat predicting no change between like cases. This stack's HSE06 barrier for holes from GaN into amorphous HfO₂, at its (0001) face, is 0.45 eV (75%) over the median of 5 laboratories' measurements, which span 1.1 eV. This stack's HSE06 barrier for holes from GaN into amorphous HfO₂, at its (000-1) face, is 0.71 eV (51%) under one laboratory's measurement. A 4×4 k-mesh moved r²SCAN's formation energies of seven defects by up to 0.03 eV (about 1%) in a stack on Si that is 12 Å wide, and a Si vacancy's by 0.18 eV (about 5%) in one of 11 Å. The search for forms had one round unless the method says two, and it can miss a lower one, above all in a glass. After one round, a harder search put some charge over 0.1 eV lower in r²SCAN in 18 of 70 random defects, by 0.55 eV on average (19% of those formation energies) and up to 1.3. After two, a third round did so in 8 of 50 others, by 0.47 eV on average (23% of those formation energies) and up to 1.0. A state with fewer than two unpaired electrons had our DFT code's light search for lower electronic states, and its standard one lowered none of 180 such states. In 139 defects, VASP's r²SCAN levels on the same structures differed by 0.02 eV on average (0.8% of the first layer's HSE06 gap).", "notes": ["In HSE06 these atoms have left their sites in the clean stack, by up to 2.7 Å: in charge +2 and +1, N94. The energies and levels of such a charge include that rearrangement.", "In HSE06's charge +2 and +1 the added atom has pushed one of the stack's own over 2 Å away. The place given is the added atom's, and the trap may lie several Å from it."], "conventions": "Edges, levels and orbitals count from each functional's own valence edge of GaN, where that layer comes nearest to the defect. A formation energy has the Fermi level there, and exchanges atoms with O₂ molecules. Atoms keep their numbers in the clean stack. The near atoms' places count from the defect's centre, with z across the layers. Each is at its periodic image nearest that, so a bond may cross the cell's edge. An IAO charge is an atom's charge in our DFT code's intrinsic atomic orbitals. A distortion includes any shift of whole layers against each other, which so small a cell can exaggerate.", "band_edges_eV": {"HSE06": {"GaN": {"valence": 0.0, "conduction": 3.21}, "amorphous HfO₂": {"valence": -1.09, "conduction": 4.47}}, "HISS": {"GaN": {"valence": 0.0, "conduction": 4.06}, "amorphous HfO₂": {"valence": -1.27, "conduction": 5.09}}, "TASK": {"GaN": {"valence": 0.0, "conduction": 3.11}, "amorphous HfO₂": {"valence": -0.96, "conduction": 4.36}}, "r²SCAN": {"GaN": {"valence": 0.0, "conduction": 2.36}, "amorphous HfO₂": {"valence": -0.88, "conduction": 3.57}}, "G₀W₀ from HSE06, in the bulk crystal, on HSE06's scale, with no like correction to the defect's levels": {"known_error": "G₀W₀'s edges aren't shown to be better than the hybrids'. It has no vertex terms or vibrations, its gap of Si is 1.41 eV, or 26% over the 1.12 measured at room temperature, and a start from r²SCAN made seven crystals' gaps 6 to 15% narrower.", "GaN": {"valence": -0.8, "conduction": 3.11}}}, "lowest held charges as the Fermi level rises through the gap of GaN": {"HSE06": ["+2", "+1", "0"], "HISS": ["+2", "+1", "0"], "TASK": ["+2", "0"], "r²SCAN": ["+2", "+1", "0"]}, "charge_transition_levels": [{"charges": "+2/+1", "eV": {"HSE06": 1.41, "HISS": 1.77, "TASK": 1.08, "r²SCAN": 0.92}, "against GaN": {"in the gap": ["HSE06", "HISS", "TASK", "r²SCAN"]}, "in_HSE06": {"both_charges_can_be_the_lowest": true, "mass_weighted_distortion_angstrom_root_u": 3.5, "note": "The two charges differ in their bonds, so the distortion and any relaxation energy include that rebonding, which may have a barrier.", "from the edges of GaN, eV": {"over_valence": 1.41, "under_conduction": 1.8}, "from the edges of amorphous HfO₂, eV": {"over_valence": 2.49, "under_conduction": 3.06}, "at the fixed atoms of charge +2": {"vertical_level_eV": 2.45, "relaxation_energy_eV": 1.04}, "at the fixed atoms of charge +1": {"vertical_level_eV": 0.27, "relaxation_energy_eV": 1.14}, "eV in a cell of twice the area": 1.38}}, {"charges": "+1/0", "eV": {"HSE06": 1.46, "HISS": 1.91, "TASK": 0.99, "r²SCAN": 0.95}, "against GaN": {"in the gap": ["HSE06", "HISS", "TASK", "r²SCAN"]}, "in_HSE06": {"both_charges_can_be_the_lowest": true, "mass_weighted_distortion_angstrom_root_u": 11.9, "note": "The two charges differ in their bonds, so the distortion and any relaxation energy include that rebonding, which may have a barrier.", "from the edges of GaN, eV": {"over_valence": 1.46, "under_conduction": 1.75}, "from the edges of amorphous HfO₂, eV": {"over_valence": 2.55, "under_conduction": 3.0}, "eV in a cell of twice the area": 1.46}}], "U = E(q+1) + E(q−1) − 2E(q), in eV, by q": {"+1": {"HSE06": 0.06, "HISS": 0.13, "TASK": -0.09, "r²SCAN": 0.03}}, "charge_states": [{"charge": "+2", "formation_energy_eV": {"HSE06": -1.11, "HISS": -2.07, "r²SCAN": -0.26}, "in_HSE06": {"net_spin_moment_mu_B": 2, "atoms": [{"atom": "O264", "bonds_angstrom": {"Ga79": 1.964, "Ga109": 2.016, "Ga119": 2.05, "Ga110": 2.07}, "bond_angles_degrees": [105.4, 105.9, 110.4, 110.8, 111.2, 113.0], "iao_charge": -0.7}, {"atom": "N65", "bonds_angstrom": {"N94": 1.256, "Ga83": 1.96, "Ga50": 1.988}, "bond_angles_degrees": [109.8, 118.2, 132.0], "iao_charge": -0.26, "iao_charge_in_the_clean_stack": -0.86}, {"atom": "N94", "bonds_angstrom": {"N65": 1.256, "Ga79": 1.934, "Ga76": 1.97}, "bond_angles_degrees": [109.8, 111.8, 137.2], "iao_charge": -0.31, "iao_charge_in_the_clean_stack": -0.86}, {"atom": "Ga76", "bonds_angstrom": {"N75": 1.894, "N61": 1.899, "N91": 1.912, "N94": 1.97}, "bond_angles_degrees": [93.5, 97.7, 113.0, 114.8, 116.7, 117.7], "iao_charge": 0.88, "iao_charge_in_the_clean_stack": 0.86}, {"atom": "Ga79", "bonds_angstrom": {"N74": 1.869, "N64": 1.879, "N94": 1.934, "O264": 1.964}, "bond_angles_degrees": [92.2, 98.4, 113.0, 115.0, 116.2, 118.1], "iao_charge": 0.93, "iao_charge_in_the_clean_stack": 0.85}, {"atom": "Ga109", "bonds_angstrom": {"N97": 1.914, "N93": 1.916, "N124": 1.926, "O264": 2.016}, "bond_angles_degrees": [104.7, 105.1, 107.7, 112.3, 112.4, 113.8], "iao_charge": 0.9, "iao_charge_in_the_clean_stack": 0.85}, {"atom": "Ga110", "bonds_angstrom": {"N125": 1.907, "N91": 1.916, "N98": 1.929, "O264": 2.07}, "bond_angles_degrees": [102.0, 107.2, 108.9, 110.7, 111.2, 115.9], "iao_charge": 0.91, "iao_charge_in_the_clean_stack": 0.85}, {"atom": "Ga119", "bonds_angstrom": {"N134": 1.906, "N105": 1.91, "N104": 1.917, "O264": 2.05}, "bond_angles_degrees": [103.1, 105.6, 106.2, 112.4, 113.9, 114.4], "iao_charge": 0.9, "iao_charge_in_the_clean_stack": 0.85}], "new_bonds_angstrom": {"N65–N94": 1.26, "Ga76–N94": 1.97, "Ga79–O264": 1.96, "Ga109–O264": 2.02, "Ga110–O264": 2.07, "Ga119–O264": 2.05}, "broken_bonds_angstrom": {"N65–Ga76": 2.7, "N65–Ga79": 2.64, "N94–Ga109": 4.36, "N94–Ga110": 2.8, "N94–Ga119": 4.11}, "largest_move_of_a_host_atom_angstrom": {"within 5 Å": 2.72, "beyond": 0.38}, "hirshfeld_spins": {"N65": 0.77, "N94": 0.68}, "hyperfine_couplings_MHz": [{"atom": "Ga79", "isotope": "Ga-69", "isotropic": 99.0, "principal_values": [87.1, 88.3, 121.7]}, {"atom": "Ga76", "isotope": "Ga-69", "isotropic": 47.6, "principal_values": [36.5, 36.8, 69.5]}, {"atom": "Ga83", "isotope": "Ga-69", "isotropic": 43.9, "principal_values": [31.3, 31.7, 68.6]}, {"atom": "Ga50", "isotope": "Ga-69", "isotropic": 23.6, "principal_values": [12.4, 13.0, 45.3]}], "included_correction_for_periodic_images_eV": 0.35, "near_atoms_angstrom": {"O264": [0.42, 0.27, -0.8], "Ga119": [-1.45, -0.21, -0.11], "Ga109": [1.84, -1.01, -0.16], "N134": [-1.34, -0.18, 1.79], "Ga139": [0.42, 0.4, 2.29], "Ga110": [0.9, 2.22, -0.28], "N124": [1.75, -0.94, 1.76], "N104": [-1.75, -1.95, -0.85], "Ga79": [0.33, 0.06, -2.75], "N125": [0.88, 2.14, 1.63], "N105": [-2.62, 1.11, -0.84], "N93": [1.32, -2.72, -0.86], "Ga118": [-0.44, -3.21, -0.17], "N91": [-0.48, 3.44, -0.81], "Ga120": [-2.22, 2.88, -0.13], "N94": [0.45, 1.97, -3.03], "N97": [3.52, -0.41, -0.87], "N74": [-1.37, -0.22, -3.47], "N98": [2.67, 2.62, -0.93], "N64": [1.77, -0.94, -3.44], "Ga76": [-0.67, 3.55, -2.7], "N65": [1.39, 2.22, -3.83], "Ga83": [3.0, 2.72, -2.82], "N75": [-2.28, 2.89, -3.47], "N61": [0.0, 5.17, -3.42], "Ga50": [1.03, 2.12, -5.78]}}, "change of HSE06's formation energy in a cell of twice the area, eV": -0.02, "higher_forms_without_the_electronic_search": {"r²SCAN": [{"eV_higher": 0.14, "net_spin_moment_mu_B": 2, "new_bonds_angstrom": {"N65–N94": 1.27, "Ga79–O264": 1.97, "Ga83–N94": 1.97, "Ga109–O264": 2.02, "Ga110–O264": 2.07, "Ga119–O264": 2.04}, "broken_bonds_angstrom": {"N65–Ga79": 2.65, "N65–Ga83": 2.66, "N94–Ga109": 4.03, "N94–Ga110": 2.79, "N94–Ga119": 4.41}}, {"eV_higher": 0.21, "net_spin_moment_mu_B": 2, "new_bonds_angstrom": {"N65–N94": 1.27, "Ga76–N94": 1.95, "Ga79–O264": 1.98, "Ga83–N94": 1.96, "Ga109–O264": 2.05, "Ga110–O264": 2.06, "Ga119–O264": 2.1}, "broken_bonds_angstrom": {"N65–Ga76": 2.72, "N65–Ga83": 2.65, "Ga79–N94": 2.7, "N94–Ga109": 4.7, "N94–Ga110": 2.85, "N94–Ga119": 4.75}}, {"eV_higher": 0.69, "net_spin_moment_mu_B": 0, "new_bonds_angstrom": {"N65–N94": 1.26, "Ga76–N94": 1.94, "Ga79–O264": 1.94, "Ga109–O264": 2.01, "Ga110–O264": 2.06, "Ga119–O264": 2.04}, "broken_bonds_angstrom": {"N65–Ga76": 2.65, "N65–Ga79": 2.68, "N94–Ga109": 4.46, "N94–Ga110": 2.81, "N94–Ga119": 4.16, "Hf226–O233": 3.22}}, {"eV_higher": 2.05, "net_spin_moment_mu_B": 0, "new_bonds_angstrom": {"N94–O264": 1.36, "Ga109–O264": 1.95, "Ga119–O264": 1.95}, "broken_bonds_angstrom": {"N94–Ga109": 2.63, "N94–Ga119": 2.77}}, {"eV_higher": 2.09, "net_spin_moment_mu_B": 0, "new_bonds_angstrom": {"N94–O264": 1.35, "Ga110–O264": 1.96, "Ga119–O264": 1.95}, "broken_bonds_angstrom": {"N94–Ga110": 2.68, "N94–Ga119": 2.74}}]}}, {"charge": "+1", "formation_energy_eV": {"HSE06": 0.3, "HISS": -0.3, "r²SCAN": 0.66}, "in_HSE06": {"net_spin_moment_mu_B": 1, "atoms": [{"atom": "O264", "bonds_angstrom": {"Ga109": 1.962, "Ga119": 1.986, "Ga79": 1.992, "Ga110": 2.126}, "bond_angles_degrees": [99.9, 106.7, 108.1, 111.4, 111.6, 117.4], "iao_charge": -0.71}, {"atom": "N65", "bonds_angstrom": {"N94": 1.35, "Ga83": 1.884, "Ga50": 1.932}, "bond_angles_degrees": [105.6, 125.1, 129.4], "iao_charge": -0.35, "iao_charge_in_the_clean_stack": -0.86}, {"atom": "Ga76", "bonds_angstrom": {"N75": 1.901, "N61": 1.923, "N91": 1.925, "N94": 1.931}, "bond_angles_degrees": [87.5, 105.6, 110.2, 115.1, 117.6, 118.1], "iao_charge": 0.89, "iao_charge_in_the_clean_stack": 0.86}, {"atom": "Ga79", "bonds_angstrom": {"N74": 1.874, "N94": 1.879, "N64": 1.898, "O264": 1.992}, "bond_angles_degrees": [86.0, 107.0, 110.3, 115.3, 116.5, 118.0], "iao_charge": 0.93, "iao_charge_in_the_clean_stack": 0.85}, {"atom": "N94", "bonds_angstrom": {"N65": 1.35, "Ga79": 1.879, "Ga76": 1.931, "Ga110": 2.255}, "bond_angles_degrees": [91.0, 99.1, 103.6, 104.5, 126.1, 135.8], "iao_charge": -0.55, "iao_charge_in_the_clean_stack": -0.86}, {"atom": "Ga109", "bonds_angstrom": {"N93": 1.917, "N97": 1.918, "N124": 1.932, "O264": 1.962}, "bond_angles_degrees": [103.7, 104.5, 110.0, 112.2, 112.6, 113.1], "iao_charge": 0.91, "iao_charge_in_the_clean_stack": 0.85}, {"atom": "Ga119", "bonds_angstrom": {"N134": 1.911, "N105": 1.914, "N104": 1.919, "O264": 1.986}, "bond_angles_degrees": [101.9, 106.3, 107.6, 112.1, 113.4, 114.5], "iao_charge": 0.9, "iao_charge_in_the_clean_stack": 0.85}], "new_bonds_angstrom": {"N65–N94": 1.35, "Ga76–N94": 1.93, "Ga79–O264": 1.99, "Ga109–O264": 1.96, "Ga110–O264": 2.13, "Ga119–O264": 1.99}, "broken_bonds_angstrom": {"N65–Ga76": 2.62, "N65–Ga79": 2.56, "N94–Ga109": 4.13, "N94–Ga119": 3.92}, "largest_move_of_a_host_atom_angstrom": {"within 5 Å": 2.47, "beyond": 0.19}, "hirshfeld_spins": {"N65": 0.55, "N94": 0.19}, "hyperfine_couplings_MHz": [{"atom": "Ga79", "isotope": "Ga-69", "isotropic": 273.8, "principal_values": [254.2, 255.5, 311.8]}, {"atom": "Ga76", "isotope": "Ga-69", "isotropic": 136.4, "principal_values": [117.4, 118.2, 173.5]}, {"atom": "N65", "isotope": "N-14", "isotropic": 29.4, "principal_values": [-4.9, -3.5, 96.6]}, {"atom": "Ga50", "isotope": "Ga-69", "isotropic": -68.5, "principal_values": [-75.0, -67.5, -63.0]}], "localised_orbitals": [{"eV": -0.17, "spin": "up", "filling": 1.0, "share_on_the_near_atoms": 0.3, "largest_shares": {"N65": 0.32, "N94": 0.21, "N91": 0.06}}, {"eV": 0.29, "spin": "up", "filling": 1.0, "share_on_the_near_atoms": 0.49, "largest_shares": {"N94": 0.37, "N65": 0.19}}, {"eV": 0.48, "spin": "down", "filling": 1.0, "share_on_the_near_atoms": 0.48, "largest_shares": {"N94": 0.36, "N65": 0.2}}], "included_correction_for_periodic_images_eV": 0.09, "near_atoms_angstrom": {"O264": [0.4, 0.18, -0.77], "Ga119": [-1.44, -0.21, -0.11], "Ga109": [1.84, -1.01, -0.17], "N134": [-1.34, -0.17, 1.8], "Ga139": [0.43, 0.42, 2.24], "Ga110": [0.91, 2.22, -0.49], "N124": [1.76, -0.94, 1.76], "N104": [-1.76, -1.95, -0.86], "N125": [0.89, 2.14, 1.52], "Ga79": [0.32, 0.11, -2.76], "N105": [-2.61, 1.11, -0.84], "N93": [1.33, -2.73, -0.86], "Ga118": [-0.44, -3.2, -0.18], "N94": [0.52, 1.97, -2.7], "N91": [-0.53, 3.5, -0.78], "N97": [3.52, -0.41, -0.88], "Ga120": [-2.22, 2.89, -0.13], "N74": [-1.38, -0.23, -3.48], "N64": [1.75, -0.93, -3.44], "Ga76": [-0.66, 3.5, -2.7], "N65": [1.4, 2.23, -3.69], "Ga83": [3.0, 2.73, -2.84], "N75": [-2.28, 2.89, -3.48], "Ga50": [1.01, 2.11, -5.58], "N61": [0.01, 5.16, -3.41]}}, "change of HSE06's formation energy in a cell of twice the area, eV": -0.05, "higher_forms_without_the_electronic_search": {"HSE06": [{"eV_higher": 0.16, "net_spin_moment_mu_B": 1, "new_bonds_angstrom": {"N65–N94": 1.35, "Ga79–O264": 2.02, "Ga109–O264": 1.92, "Ga110–O264": 2.23, "Ga119–O264": 1.94}, "broken_bonds_angstrom": {"N65–Ga79": 2.81, "N94–Ga109": 3.73, "N94–Ga119": 3.77}}], "r²SCAN": [{"eV_higher": 0.17, "net_spin_moment_mu_B": 1, "new_bonds_angstrom": {"N65–N94": 1.36, "Ga79–O264": 2.03, "Ga109–O264": 1.92, "Ga110–O264": 2.23, "Ga119–O264": 1.94}, "broken_bonds_angstrom": {"N65–Ga79": 2.81, "N94–Ga109": 3.73, "N94–Ga119": 3.78}}, {"eV_higher": 0.43, "net_spin_moment_mu_B": 1, "new_bonds_angstrom": {"N94–O264": 1.36, "Ga109–O264": 1.95, "Ga119–O264": 1.96}, "broken_bonds_angstrom": {"N94–Ga109": 2.7, "N94–Ga119": 2.73}}, {"eV_higher": 0.47, "net_spin_moment_mu_B": 1, "new_bonds_angstrom": {"N94–O264": 1.35, "Ga110–O264": 1.96, "Ga119–O264": 1.95}, "broken_bonds_angstrom": {"N94–Ga110": 2.7, "N94–Ga119": 2.74}}, {"eV_higher": 0.5, "net_spin_moment_mu_B": 1, "new_bonds_angstrom": {"Ga79–O264": 1.95, "N94–O264": 1.35, "Ga119–O264": 1.97}, "broken_bonds_angstrom": {"Ga79–N94": 2.73, "N94–Ga119": 2.7}}]}}, {"charge": "0", "formation_energy_eV": {"HSE06": 1.76, "HISS": 1.61, "r²SCAN": 1.61}, "in_HSE06": {"net_spin_moment_mu_B": 0, "atoms": [{"atom": "O264", "bonds_angstrom": {"N94": 1.434, "Ga119": 1.798, "Ga139": 2.188}, "bond_angles_degrees": [100.5, 121.6, 132.3], "iao_charge": -0.5}, {"atom": "N94", "bonds_angstrom": {"O264": 1.434, "Ga110": 1.922, "Ga79": 1.939, "Ga109": 1.967}, "bond_angles_degrees": [78.1, 95.6, 116.2, 116.4, 120.6, 122.6], "iao_charge": -0.52, "iao_charge_in_the_clean_stack": -0.86}, {"atom": "Ga119", "bonds_angstrom": {"O264": 1.798, "N105": 1.895, "N104": 1.917, "N134": 1.953}, "bond_angles_degrees": [82.4, 99.6, 110.8, 116.4, 119.2, 119.2], "iao_charge": 0.91, "iao_charge_in_the_clean_stack": 0.85}], "new_bonds_angstrom": {"N94–O264": 1.43, "Ga119–O264": 1.8, "Ga139–O264": 2.19}, "broken_bonds_angstrom": {"N94–Ga119": 2.96}, "largest_move_of_a_host_atom_angstrom": {"within 5 Å": 0.52, "beyond": 0.23}, "included_correction_for_periodic_images_eV": 0.0, "near_atoms_angstrom": {"O264": [0.0, 0.0, 0.0], "N94": [0.89, 0.5, -1.01], "Ga119": [-1.77, -0.29, 0.02], "Ga109": [1.94, -0.96, -0.23], "Ga139": [0.37, 0.36, 2.13], "N134": [-1.51, -0.22, 1.95], "Ga110": [1.0, 2.28, -0.3], "N124": [1.8, -0.95, 1.75], "N104": [-1.83, -2.0, -0.85], "N125": [0.89, 2.16, 1.62], "Ga79": [0.5, 0.35, -2.9], "N105": [-2.7, 1.12, -0.85], "N93": [1.34, -2.69, -0.87], "Ga118": [-0.43, -3.16, -0.18], "N91": [-0.42, 3.42, -0.9], "Ga120": [-2.16, 2.87, -0.18], "N74": [-1.28, -0.16, -3.46]}}, "change of HSE06's formation energy in a cell of twice the area, eV": -0.06, "higher_forms_without_the_electronic_search": {"r²SCAN": [{"eV_higher": 0.04, "net_spin_moment_mu_B": 0, "new_bonds_angstrom": {"Ga78–O264": 1.82, "N93–O264": 1.46, "Ga109–O264": 1.98}, "broken_bonds_angstrom": {"Ga78–N93": 2.98}}, {"eV_higher": 0.07, "net_spin_moment_mu_B": 0, "new_bonds_angstrom": {"Ga79–O264": 1.81, "N94–O264": 1.46, "Ga109–O264": 1.96}, "broken_bonds_angstrom": {"Ga79–N94": 2.96}}, {"eV_higher": 0.12, "net_spin_moment_mu_B": 0, "new_bonds_angstrom": {"N93–O264": 1.47, "Ga109–O264": 1.81, "Ga118–O264": 2.09, "Ga138–O264": 2.22}, "broken_bonds_angstrom": {"N93–Ga109": 2.96}}, {"eV_higher": 0.15, "net_spin_moment_mu_B": 0, "new_bonds_angstrom": {"N93–O264": 1.45, "Ga109–O264": 1.87, "Ga118–O264": 1.86}, "broken_bonds_angstrom": {"N93–Ga109": 2.61, "N93–Ga118": 2.71}}, {"eV_higher": 0.6, "net_spin_moment_mu_B": 0, "new_bonds_angstrom": {"N65–N94": 1.5, "Ga76–N94": 1.97, "Ga79–O264": 2.06, "Ga109–O264": 1.9, "Ga110–O264": 2.23, "Ga119–O264": 1.92}, "broken_bonds_angstrom": {"N65–Ga79": 2.78, "N94–Ga109": 3.89, "N94–Ga119": 3.66}}]}}], "to_add_to_HSE06's_formation_energies_eV": {"with O from amorphous HfO₂ that is in equilibrium with the element Hf": 5.2}, "agreement_of_the_functionals": {"formation_energies_of_one_sign": "2 of 3"}, "run_times": ["r²SCAN relaxation in our DFT code (263 atoms): 176 s on 16 vCPUs (AMD EPYC).", "search of the defect's forms with the learned potential PET-MAD, 2 runs (264 atoms): 315 to 449 s each on 16 vCPUs (AMD EPYC).", "r²SCAN single point with a search for lower states in our DFT code (263 atoms): 182 s on 32 vCPUs (AMD EPYC).", "r²SCAN rough single points on the proposed forms in our DFT code, 5 runs (264 atoms): 253 to 296 s each on 16 vCPUs (AMD EPYC 9755, Intel Xeon 6975P-C).", "r²SCAN relaxation in our DFT code, 33 runs (263 to 264 atoms): 14 to 29 s each on one H100.", "relaxations with a learned potential, and not DFT, 6 runs (264 atoms): 6 to 15 s each on one shared H100.", "r²SCAN single point with a search for lower states in our DFT code, 3 runs (264 atoms): 17 to 29 s each on one H100.", "HSE06 relaxation in our DFT code, 2 runs (263 to 526 atoms): 33 to 49 s each on one H200.", "HSE06 single point with a search for lower states in our DFT code (263 atoms): 1,140 s on 32 vCPUs (AMD EPYC).", "HSE06 relaxation in our DFT code, 8 runs (264 to 527 atoms): 22 to 147 s each on one H100.", "HSE06 single point with a search for lower states in our DFT code, 5 runs (264 atoms): 60 to 171 s each on one H100.", "HISS single point with a search for lower states in our DFT code, 3 runs (264 atoms): 78 to 145 s each on one H100.", "HISS single point with a search for lower states in our DFT code (263 atoms): 1,463 s on 32 vCPUs (AMD EPYC).", "TASK single point with a search for lower states in our DFT code, 3 runs (264 atoms): 18 to 30 s each on one H100.", "TASK single point with a search for lower states in our DFT code (263 atoms): 170 s on 32 vCPUs (AMD EPYC)."]}